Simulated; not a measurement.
{"formula": "Ca8InAl2", "space_group": "Immm", "property": "electric field gradients and quadrupole couplings", "method": {"name": "r²SCAN", "program": "dft", "known_error": "In our tests on 74 crystals, none a known magnet or with a U, 83 quadrupole couplings lay typically 10% from the measured ones, but small ones can be far off, and in four salts with nearly degenerate d orbitals Fe's Mössbauer splittings were mostly 1.6 to 3 times too large."}, "notes": ["The gradients are for atoms at rest. Vzz is the tensor's principal value of largest size. A coupling is the size of eQVzz/h, for the isotope's tabulated quadrupole moment Q (Stone, IAEA, INDC(NDS)-0833, 2021). A site's number counts its element's sites in the structure's order.", "Spin–orbit coupling is left out, which can move the gradients at and beside In. In our tests it moved some heavy elements' by next to nothing, and Bi's in Bi₂Se₃ by over half.", "The gradients are those of the magnetic state, whose order, uneven filling of the orbitals or slight distortion can give a site a gradient or an asymmetry that the structure's symmetry forbids. Where it makes a site's atoms differ, the largest is given. An NQR line leaves out the hyperfine field of that order, which would split it."], "caution": "Some of these results are doubtful; see the notes after them.", "values": {"sites": {"Ca1": {"Vzz_1e21_V_per_m2": -1.15, "asymmetry": 0.53, "isotope": "43Ca", "quadrupole_coupling_size_MHz": 1.14, "highest_NQR_line_MHz": 0.237}, "Ca2": {"Vzz_1e21_V_per_m2": 1.72, "asymmetry": 0.11, "isotope": "43Ca", "quadrupole_coupling_size_MHz": 1.69, "highest_NQR_line_MHz": 0.362}, "Ca3": {"Vzz_1e21_V_per_m2": 1.02, "asymmetry": 0.68, "isotope": "43Ca", "quadrupole_coupling_size_MHz": 1.0, "highest_NQR_line_MHz": 0.204}, "In": {"Vzz_1e21_V_per_m2": 3.6, "asymmetry": 0.59, "isotope": "115In", "quadrupole_coupling_size_MHz": 67.3, "highest_NQR_line_MHz": 10.9}, "Al": {"Vzz_1e21_V_per_m2": 1.02, "asymmetry": 0.99, "isotope": "27Al", "quadrupole_coupling_size_MHz": 3.6, "highest_NQR_line_MHz": 0.955}}}, "structure": {"cell": {"a": 5.387, "b": 8.016, "c": 16.301}, "sites": [["Ca", "4g", 0, 0.2862, 0], ["Ca", "4i", 0, 0, 0.1652], ["Ca", "8l", 0, 0.2255, 0.3462], ["In", "2b", 0, 0.5, 0.5], ["Al", "4j", 0.5, 0, 0.314]], "relaxed_in": "r²SCAN", "starting_structure": "a calculated one from the Alexandria database"}, "ground_state": {"method": "r²SCAN", "program": "dft", "energy_above_hull_meV_per_atom": 49, "magnetic_order": "ferromagnetic", "kind_of_order_is_decided_in_this_method": false}, "notes_on_the_results": {"notes": ["By Löwdin's projections, Al's p orbital along the axis of Vzz holds 0.98 electrons, and the two across it 1.05 each on average. These counts move charge from anions to cations, so they compare only between sites with like neighbours, and to about 0.03 electron. In our tests an imbalance of under 0.2 electron followed the gradient poorly.", "At Ca1, Ca2, Ca3 and In, a coarser mesh of k-points may change the gradient by up to a quarter, or by 0.04 × 10²¹ V/m² where it is small.", "Where the asymmetry is near 1, Vzz's sign and axis say little.", "The remaining notes are on the crystal's structure and ground state.", "The magnetic order is undecided, since the lowest states are too close to rank with confidence. DFT often gives a metal weak moments that the real one lacks, so this one's may not be real."]}, "run_times": {"this_property": ["r²SCAN single point with electric field gradients, 2 runs (11 atoms, spin-polarised): 33 s (243 k-points) and 61 s (540 k-points) on 16 vCPUs (AMD EPYC).", "r²SCAN single point (11 atoms, 243 k-points, spin-polarised): 58 s on 16 vCPUs (Intel Xeon).", "Together these used 41 vCPU-minutes."]}}